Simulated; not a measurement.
{"formula": "Sr2Pt4ZnAs3", "space_group": "P-4m2", "property": "relaxed structure and formation energy", "method": {"name": "r²SCAN", "program": "our DFT code", "known_error": "On compounds other than oxides and halides in our tests, it missed measured formation enthalpies by 0.06 eV per atom and volumes by 1.6% on average. Its competing phases and elements may have used any of our builds. Put on one zero, their energies agreed within 0.13 meV per atom in nine of ten, but about one magnetic run in fifty ended in another state."}, "notes": ["A learned potential took the relaxation's first steps, and DFT finished it. No distortion of lower symmetry was looked for, except any that an order of spins or orbitals brings, so the crystal may be unstable against one.", "The values with spin–orbit coupling rest on a further run, with no atom moved. All the others leave it out. In our tests on six compounds, our DFT code and VASP differed by 0.01 eV per atom on average in the coupling's effect on the formation energy.", "The hull is built from a list of measured and predicted phases of these elements, in the same method. Most of those were relaxed by a learned potential and then loosely by DFT, which in a few left the potential's cell as it was.", "In our tests the cohesive energies of 22 transition metals missed by 0.4 eV per atom on average, and a compound carries its elements' errors in proportion.", "The states at the Fermi level are averaged over about 0.1 eV.", "A label such as Pt1 counts that element's sites, in the structure's order.", "Our list of phases has no other structure of this formula, so none was compared."], "values": {"formation_energy_eV_per_atom": -0.84, "energy_above_hull_meV_per_atom": 95, "cohesive_energy_eV_per_atom": 4.48, "band_gap_eV": 0.0, "states_at_fermi_level_per_eV_per_atom": 0.43, "unenhanced_sommerfeld_coefficient_mJ_per_K2_per_mol_of_atoms": 1.01, "density_g_per_cm3": 10.47, "volume_Å3_per_atom": 19.75, "magnetic_order": "none", "formation_energy_with_spin_orbit_eV_per_atom": -0.816, "band_gap_with_spin_orbit_eV": 0.0, "states_at_fermi_level_with_spin_orbit_per_eV_per_atom": 0.44, "dimensions_of_bonding": 3, "is_polar": false, "nearest_neighbours_Å": {"Pt–As": 2.51, "Pt–Zn": 2.53, "Sr–Zn": 3.33}, "neighbours": {"Sr": "2 Zn at 3.33 Å, 6 As (2 at 3.33 and 4 at 3.38 Å) and 8 Pt (4 at 3.35 and 4 at 3.40 Å) [1 more As at 3.78 Å]", "Pt1 and Pt2": "4 As at 2.56 Å, 4 Pt at 3.15 Å and 4 Sr at 3.35 Å [PtAs₄ tetrahedron, angles 104 to 120°]", "Pt3": "3 As (1 at 2.51 and 2 at 2.53 Å), 2 Zn at 2.53 Å and 4 Sr at 3.40 Å", "Zn": "4 Pt at 2.53 Å and 4 Sr at 3.33 Å", "As1": "4 Pt at 2.53 Å and 4 Sr at 3.33 Å [distorted AsPt₄Sr₄ triangular dodecahedron]", "As2": "5 Pt (1 at 2.51 and 4 at 2.56 Å) and 4 Sr at 3.38 Å"}, "lowest_mixture_of_other_formulas": [{"formula": "SrPtAs", "space_group": "I4_1md", "share_of_atoms": 0.5, "formation_energy_eV_per_atom": -1.164, "structure_is_from": "Alexandria"}, {"formula": "SrPt4As6", "space_group": "C2/c", "share_of_atoms": 0.233, "formation_energy_eV_per_atom": -0.769, "structure_is_from": "the Materials Project"}, {"formula": "PtZn", "space_group": "P4/mmm", "share_of_atoms": 0.2, "formation_energy_eV_per_atom": -0.632, "structure_is_from": "the Materials Project"}, {"formula": "Sr2Pt8As", "space_group": "Amm2", "share_of_atoms": 0.067, "formation_energy_eV_per_atom": -0.712, "structure_is_by_analogy": true}], "energy_above_that_mixture_meV_per_atom": 95}, "structure": {"cell": {"a": 4.448, "c": 9.98}, "sites": [["Sr", "2g", 0, 0.5, 0.251], ["Pt", "1a", 0, 0, 0], ["Pt", "1b", 0.5, 0.5, 0], ["Pt", "2g", 0, 0.5, 0.6208], ["Zn", "1c", 0.5, 0.5, 0.5], ["As", "1d", 0, 0, 0.5], ["As", "2g", 0, 0.5, 0.8721]], "relaxed_in": "r²SCAN", "before_relaxation": {"source": "a calculated one from the Alexandria database", "space_group": "P-4m2", "cell": {"a": 4.488, "c": 10.083}, "sites": [["Sr", "2g", 0, 0.5, 0.2509], ["Pt", "1a", 0, 0, 0], ["Pt", "1b", 0.5, 0.5, 0], ["Pt", "2g", 0, 0.5, 0.6227], ["Zn", "1c", 0.5, 0.5, 0.5], ["As", "1d", 0, 0, 0.5], ["As", "2g", 0, 0.5, 0.8724]]}}, "notes_on_the_results": {"notes": ["Through its 6 As, Sr shares faces with 2 Sr, edges with 2 Sr and 9 Pt, and corners with 8 Sr (Sr–As–Sr 124 to 137°) and 10 Pt. Through their 4 As, Pt1 and Pt2 each share edges with 4 Sr and 4 Pt, and corners with 8 Sr and 8 Pt (Pt–As–Pt 120°). Through its 3 As, Pt3 shares edges with 5 Sr, and corners with 2 Sr and 10 Pt (Pt–As–Pt 103 to 123°). That count leaves out Zn.", "The formation energy is relative to fcc Sr (ferromagnetic in r²SCAN, unlike the real metal; the moments lower that metal by about 8 meV per Sr atom), fcc Pt, hcp Zn and black As (not its usual form).", "No lower state came from starting with parallel or opposed spins."]}, "run_times": {"relaxation_and_ground_state": ["The learned potential PET-MAD, first guess at the structure, which DFT may not use (10 atoms): 11 s on 4 vCPUs (AMD EPYC).", "Our DFT code, r²SCAN single point, 9 runs (10 atoms): from 13 s (192 k-points, light settings) to 29 s (432 k-points) on 4 vCPUs (AMD EPYC), summing to 3.0 min.", "Our DFT code, r²SCAN single point, 3 runs (20 atoms, spin-polarised, light settings): from 15 s (98 k-points) to 34 s (128 k-points) on 16 vCPUs (AMD EPYC), summing to 72 s.", "Our DFT code, r²SCAN relaxation (10 atoms, 196 k-points, 5 steps): 27 s on 4 vCPUs (AMD EPYC).", "Our DFT code, r²SCAN relaxation (10 atoms, 432 k-points, 4 steps): 14 s on 16 vCPUs (AMD EPYC).", "Our DFT code, r²SCAN single point with band energies (10 atoms, 256 k-points, bands at 115 k-points): 18 s on 16 vCPUs (AMD EPYC).", "Our DFT code, r²SCAN single point with density of states (10 atoms, 147 k-points, 1,176-point k-mesh for the density of states): 28 s on 16 vCPUs (Intel Xeon).", "Our DFT code, r²SCAN+SOC single point with density of states (10 atoms, 147 k-points, 1,176-point k-mesh for the density of states): 47 s on 16 vCPUs (AMD EPYC).", "Together these used 62 vCPU-minutes."]}}